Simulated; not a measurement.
{"formula": "BiInO3", "space_group": "C2/c", "property": "band gap under pressure", "method": {"name": "r²SCAN, from cells of slightly less and more volume with the shape and atoms relaxed, at 0 K", "program": "dft", "known_error": "In our tests of r²SCAN on nine mostly stiff crystals without moments, the gap's dE/d ln V was on average 1.0 eV from the measured one and its dE/dP 7 meV per GPa, though a soft crystal's error per GPa can be many times that."}, "notes": ["The slopes leave out spin–orbit coupling, which can change them.", "The remaining notes are on the crystal's structure and ground state.", "With spin–orbit coupling a gap in r²SCAN is usually too narrow, so it needn't be nearer the real one than the gap without."], "structure": {"cell": {"a": 10.071, "b": 5.975, "c": 10.284, "beta": 108.75}, "sites": [["Bi", "8f", 0.1358, 0.1796, 0.6345], ["In", "4c", 0.25, 0.25, 0], ["In", "4e", 0, 0.2477, 0.25], ["O", "8f", 0.0799, 0.1714, 0.081], ["O", "8f", 0.1489, 0.0361, 0.8307], ["O", "8f", 0.1651, 0.4586, 0.3674]], "relaxed_in": "r²SCAN", "starting_structure": "a calculated one from the Alexandria database"}, "values": {"gap_slope_with_pressure_meV_per_GPa": -31.9, "gap_slope_with_log_volume_eV": 2.64, "least_direct_gap_slope_with_log_volume_eV": 2.77, "hydrostatic_bulk_modulus_GPa": 82.5}, "ground_state": {"method": "r²SCAN", "program": "dft", "energy_above_hull_meV_per_atom": 30, "band_gap_eV": 3.44, "band_gap_with_spin_orbit_eV": 3.21, "magnetic_order": "none"}, "notes_on_the_results": {"notes": ["With 2% less and more volume (steps of 0.02 in ln V), and the shape and atoms relaxed, the pressure changes by +1.71 and −1.59 GPa, which is a bulk modulus of 82.5 GPa. Each 1% of volume changes a by 0.33%, b by 0.52% and c by 0.19%, and the angles too.", "The r²SCAN gap changes by −51 meV when squeezed and by +55 meV when stretched, so dE/d ln V is 2.64 eV and dE/dP is −31.9 meV per GPa.", "The least direct gap changes by −54 meV when squeezed and by +56 meV when stretched, so its dE/d ln V is 2.77 eV and its dE/dP is −33.5 meV per GPa.", "The remaining notes are on the crystal's structure and ground state.", "The crystal's relaxation began in space group Cc with 20 atoms in the primitive cell, and ended within 0.03 Å of the higher symmetry of space group C2/c.", "Without spin–orbit coupling, a wide gap in r²SCAN of an oxide of Bi is typically within about 10% of the measured edge of absorption."]}, "run_times": {"this_property": ["r²SCAN relaxation in a fixed cell, 7 runs (20 atoms, 147 k-points): from 16 s (1 step) to 58 s (5 steps) on 16 vCPUs, summing to 3.6 min.", "r²SCAN single point with band energies, 3 runs (20 atoms, 32 k-points, bands at 43 k-points): 8 to 9 s each on 16 vCPUs (AMD EPYC), summing to 26 s.", "Together these used 64 vCPU-minutes."]}}